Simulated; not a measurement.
{"formula": "Ca4AuSn3", "space_group": "P4/mmm", "property": "surface energy and work function", "of": {"face": "(1 0 0)", "termination": "half a plane of Ca, with AuSn3 at 1.78 Å beneath it as cut"}, "method": {"name": "r²SCAN on a slab", "program": "dft", "known_error": "In our r²SCAN tests, work functions were 0.2 eV too low on average and up to 0.7 (37 faces of 16 crystals), and five elements' mean surface energies within 21% of measurement; compounds' are untested."}, "notes": ["The surface stress is rough: in our test on one face of a metal, it went from 0.8 to 1.9 N/m with the mesh and the thickness.", "The cut leaves half of one plane on each side, and a face that ends in a whole plane can have very different values.", "The slab is bare and stoichiometric. A learned potential (PET-OMat) chose its cut and starting positions, from which r²SCAN relaxed it, with its middle held. A reconstruction may have been missed, and no other thickness was tried.", "The values leave out spin–orbit coupling."], "values": {"surface_energy_J_per_m2": 1.0, "work_function_eV": 2.73, "tensile_surface_stress_averaged_over_directions_N_per_m": -0.1, "outer_atoms_move_out_from_slab_middle_A": {"Ca": -0.18}}, "structure": {"cell": {"a": 3.552, "c": 16.997}, "sites": [["Ca", "2g", 0, 0, 0.108], ["Ca", "2g", 0, 0, 0.3671], ["Au", "1c", 0.5, 0.5, 0], ["Sn", "1d", 0.5, 0.5, 0.5], ["Sn", "2h", 0.5, 0.5, 0.2367]], "relaxed_in": "r²SCAN", "starting_structure": "a calculated one from the Alexandria database", "slab": {"atoms": 24, "thickness_A": 10.7, "surface_cell": {"a": 3.55, "b": 17.0, "gamma": 90.0}}}, "ground_state": {"method": "r²SCAN", "program": "dft", "energy_above_hull_meV_per_atom": 51, "magnetic_order": "none"}, "notes_on_the_results": {"notes": ["The cut breaks 19.9 Ca–Sn (3.33 to 3.38 Å), 6.6 Ca–Au (3.11 Å), 6.6 Ca–Ca (3.55 Å), 5.0 Sn–Sn (3.55 Å) and 1.7 Au–Au (3.55 Å) bonds per nm², for the two new faces together.", "Another cut of this face gives 0.89 J/m², as the mean of its two sides.", "Another cut of this face gives 0.96 J/m², as the mean of its two sides."]}, "run_times": {"this_property": ["The learned potential PET-OMat, first guess at the structure, which DFT may not use (8 atoms): 11 s on 4 vCPUs (AMD EPYC).", "The learned potential PET-OMat, screening and relaxations of candidate slabs, 3 runs (at most 112 atoms): from 26 s (1 face) to 5.5 min (15 faces) on 16 vCPUs (AMD EPYC), summing to 6.5 min.", "r²SCAN relaxation in a fixed cell, 6 runs (cell with vacuum): from 31 s (16 atoms, 64 k-points, 4 steps) to 1.7 min (24 atoms, 33 k-points, 6 steps) on 16 vCPUs (Intel Xeon), summing to 7.2 min.", "r²SCAN single point, 10 runs: from 24 s (8 atoms, 1,216 k-points) to 2.6 min (24 atoms, 64 k-points, cell with vacuum) on 16 vCPUs (Intel Xeon), summing to 12 min.", "Together these used 6.9 vCPU-hours.", "These runs were for 6 cuts of its faces together."]}}